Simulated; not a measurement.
{"formula": "Au7In2Bi", "space_group": "Cmmm", "property": "Bader charges", "method": {"name": "r²SCAN, with Bader's analysis of the density", "program": "our DFT code", "known_error": "In our tests on over 100 crystals, our DFT code's and VASP's mean charges of an element differed by 0.01 e in the median, and by about 0.3 e at most, in perchlorates, where our DFT code's match a calculation with all the electrons."}, "notes": ["Sites are numbered by element in the order of the structure's list, and are given only where an element's atoms differ by 0.05 e or more.", "A Bader charge is not an oxidation state: in a salt it's usually smaller, and in an alloy it also counts how the atoms share the space.", "Our own script averages the atoms' charges, and gives any maximum of the density on a bond between two like atoms of a non-metal or metalloid to those atoms.", "Electrons between the atoms, as in an electride, count as an atom's unless the density has a maximum there.", "The values leave out spin–orbit coupling."], "structure": {"cell": {"a": 6.857, "b": 16.434, "c": 3.959}, "sites": [["Au", "2a", 0, 0, 0], ["Au", "4j", 0, 0.1247, 0.5], ["Au", "8p", 0.2034, 0.3855, 0], ["In", "4i", 0, 0.2415, 0], ["Bi", "2c", 0.5, 0, 0.5]], "relaxed_in": "r²SCAN", "starting_structure": "a calculated one from the Alexandria database"}, "values": {"mean_charges_e": {"Au": -0.33, "In": 0.79, "Bi": 0.71}, "charges_of_unlike_sites_e": {"Au1": -0.12, "Au2": -0.32, "Au3": -0.38}, "mean_basin_volumes_Å3": {"Au": 22.4, "In": 20.9, "Bi": 24.3}}, "ground_state": {"method": "r²SCAN", "program": "our DFT code", "energy_above_hull_meV_per_atom": 77, "magnetic_order": "none"}, "run_times": {"this_property": ["Our DFT code, r²SCAN single point with Bader charges (10 atoms, 378 k-points): 39 s on 4 vCPUs (AMD EPYC)."]}}